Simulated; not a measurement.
{"formula": "MgGaAlTe2Se2", "space_group": "P1", "property": "refractive index and optical absorption", "method": {"name": "r²SCAN+rVV10 by independent particles, moved to HSE06's gap, without excitons, local fields, phonons or spin–orbit coupling", "program": "dft", "known_error": "In our tests on 54 crystals with direct gaps over 1.2 eV, it missed the refractive index measured below the gap by 3% on average, while Abbe numbers were about a quarter too high, and absorption near the edge was often only half the measured."}, "notes": ["If p, d or f levels of Te form a band edge, spin–orbit coupling mixes them, which can shrink the spread between polarisations.", "The onsets share the error of HSE06's gap. In our tests on 150 semiconductors to which it gave 1 to 4 eV, HSE06 missed the measured gap by 0.3 eV on average, and was up to about 1 eV too narrow in ionic ones.", "The remaining notes are on the crystal's structure and ground state.", "The gap in r²SCAN+rVV10 is typically 20 to 30% too narrow, by our tests."], "caution": "Some of these results are doubtful; see the notes after them.", "values": {"refractive_index_at_long_wavelengths": 2.54, "electronic_permittivity": 6.46, "refractive_index_at_589_nm": 2.76, "refractive_index_at_589_nm_by_polarisation": {"at 10° from a": 2.72, "perpendicular to the ac plane": 2.74, "at 35° from c": 2.82}, "birefringence_at_long_wavelengths": 0.06, "birefringence_at_589_nm": 0.105, "abbe_number": null, "onset_of_direct_absorption_at_1_per_μm_eV": 2.78, "onset_above_band_gap_eV": 0.17, "onset_of_direct_absorption_at_10_per_μm_eV": 3.1, "direct_absorption_at_589_nm_per_μm": 0, "efficiency_of_an_ideal_solar_cell_0.5_μm_thick_by_direct_absorption_percent": 6.9}, "structure": {"cell": {"a": 5.929, "b": 5.993, "c": 6.935, "alpha": 114.31, "beta": 114.51, "gamma": 90.22}, "sites": [["Mg", "1a", 0, 0, 0], ["Ga", "1a", 0.5007, 0.4612, 0.0058], ["Al", "1a", 0.7255, 0.2263, 0.5034], ["Te", "1a", 0.1303, 0.5826, 0.7235], ["Te", "1a", 0.8858, 0.8428, 0.2822], ["Se", "1a", 0.3891, 0.3687, 0.2694], ["Se", "1a", 0.5996, 0.1052, 0.7407]], "relaxed_in": "r²SCAN+rVV10", "starting_structure": "a calculated one from the Open Quantum Materials Database"}, "ground_state": {"method": "r²SCAN+rVV10", "program": "dft", "energy_above_hull_meV_per_atom": 45, "magnetic_order": "none"}, "notes_on_the_results": {"notes": ["Every transition is moved up by 0.38 eV, which makes the least direct gap 2.74 eV, as in HSE06. The band gap in HSE06 is 2.61 eV, and without phonons nothing is absorbed between the two.", "The transition across r²SCAN+rVV10's least direct gap, at Γ, is allowed: its Kane energy 2|p|²/m is 2.96 eV, as a mean over polarisations. Another strong transition lies only 0.13 eV higher, and isn't counted.", "Some polarisation reaches 1 per μm at 2.74 eV, and at 2.96 eV all of them do, a spread of 0.22 eV. The first polarisation lies at 12° from c and the last at 34° from b, 85° apart.", "Up to 10 eV, the mean ε₂, smoothed, has a peak of 12 at 5.7 eV.", "The mean index rises by 0.2200 from 656 to 486 nm, for an Abbe number of 8.0, which doesn't count, since the crystal absorbs at or near those wavelengths.", "Sunlight (AM1.5G) offers 4.9 mA/cm² above the band gap of 2.61 eV, of which a film 500 nm thick on a mirror, with no reflection at its front, absorbs 3.3 by direct transitions. With only the radiative loss of a perfect absorber with that gap, a film's efficiency would be 6.9%.", "Spin–orbit coupling, which is left out, narrows the least direct gap by 0.17 eV, and may move the onsets by as much."]}, "run_times": {"this_property": ["HSE06 single point with band energies (7 atoms, 4×4×4 k-mesh, bands at 2 k-points): 50 s on 16 vCPUs (AMD EPYC).", "r²SCAN+rVV10 single point with independent-particle optics, 2 runs (7 atoms, 100 k-points): 47 s (1 k-point for the optics, 14 empty bands) and 5.0 min (36 empty bands) on 4 vCPUs (AMD EPYC).", "Together these used 37 vCPU-minutes."]}}